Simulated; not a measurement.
{"formula": "FeSO4·2H2O", "space_group": "Pccn", "property": "Bader charges", "method": {"name": "r²SCAN+U (U = 2.5 eV on Fe), with Bader's analysis of the density", "program": "our DFT code", "known_error": "In our tests on over 100 crystals, our DFT code's and VASP's mean charges of an element differed by 0.01 e in the median, and by about 0.3 e at most, in perchlorates, where our DFT code's match a calculation with all the electrons."}, "notes": ["Sites are numbered by element in the order of the structure's list, and are given only where an element's atoms differ by 0.05 e or more.", "A Bader charge is not an oxidation state: in a salt it's usually smaller, and in an alloy it also counts how the atoms share the space.", "Our own script averages the atoms' charges, and gives any maximum of the density on a bond between two like atoms of a non-metal or metalloid to those atoms.", "The remaining notes are on the crystal's structure and ground state.", "In our tests on oxides, the gap in r²SCAN with a U missed measured ones by 0.5 eV on average, and was about as often too wide as too narrow.", "r²SCAN+U can choose the wrong magnetic order, or give one to a crystal that really has none."], "structure": {"cell": {"a": 5.879, "b": 8.548, "c": 8.866}, "sites": [["Fe", "4a", 0, 0, 0], ["H", "8e", 0.0865, 0.6467, 0.0028], ["H", "8e", 0.1358, 0.5937, 0.1699], ["S", "4c", 0.25, 0.25, 0.2318], ["O", "8e", 0.0508, 0.2071, 0.1359], ["O", "8e", 0.1896, 0.1137, 0.8251], ["O", "8e", 0.1894, 0.5879, 0.0671]], "relaxed_in": "r²SCAN+U (U = 2.5 eV on Fe)", "starting_structure": "a calculated one from the Materials Cloud three-dimensional crystals database, as copied in the data set Massive Atomic Diversity"}, "values": {"mean_charges_e": {"Fe": 1.59, "H": 0.63, "S": 4.08, "O": -1.37}, "charges_of_unlike_sites_e": {"O1": -1.43, "O2": -1.44, "O3": -1.24}, "mean_basin_volumes_Å3": {"Fe": 9.6, "H": 2.0, "S": 3.4, "O": 15.1}}, "ground_state": {"method": "r²SCAN+U", "program": "our DFT code", "energy_above_hull_meV_per_atom": 21, "magnetic_order": "antiferromagnetic"}, "run_times": {"this_property": ["Our DFT code, r²SCAN+U single point with Bader charges (48 atoms, 90 k-points, spin-polarised): 72 s on 16 vCPUs (AMD EPYC)."]}}